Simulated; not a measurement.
{"formula": "TaVB3", "space_group": "Cmcm", "property": "surface energy and work function", "of": {"face": "(1 3 1)", "termination": "B, with B at 0.11 Å and VB at 0.22 Å beneath it as cut"}, "method": {"name": "r²SCAN on a slab", "program": "dft", "known_error": "In our r²SCAN tests, work functions were 0.2 eV too low on average and up to 0.7 (37 faces of 16 crystals), and five elements' mean surface energies within 21% of measurement; compounds' are untested."}, "notes": ["The surface stress is rough: in our test on one face of a metal, it went from 0.8 to 1.9 N/m with the mesh and the thickness.", "The cut breaks 27.4 Ta–B (2.39 to 2.46 Å), 13.7 V–B (2.23 to 2.29 Å), 13.7 V–V (2.77 to 3.19 Å), 11.4 Ta–Ta (3.05 to 3.19 Å), 6.8 B–B (1.77 to 1.80 Å) and 4.6 Ta–V (2.91 Å) bonds per nm², for the two new faces together.", "The slab is bare and stoichiometric. A learned potential (PET-OMat) chose its cut and starting positions, from which r²SCAN relaxed it. A reconstruction may have been missed, and no other thickness was tried.", "The values leave out spin–orbit coupling."], "values": {"surface_energy_J_per_m2": 2.52, "work_function_eV": 4.56, "tensile_surface_stress_averaged_over_directions_N_per_m": 4.1, "outer_atoms_move_out_from_slab_middle_A": {"B": -0.15}}, "structure": {"cell": {"a": 3.191, "b": 18.712, "c": 3.049}, "sites": [["Ta", "4c", 0, 0.0726, 0.25], ["V", "4c", 0, 0.7948, 0.25], ["B", "4c", 0, 0.3779, 0.25], ["B", "4c", 0, 0.4759, 0.25], ["B", "4c", 0, 0.6729, 0.25]], "relaxed_in": "r²SCAN", "starting_structure": "a calculated one from the Alexandria database", "slab": {"atoms": 50, "thickness_A": 10.4, "surface_cell": {"a": 4.41, "b": 9.97, "gamma": 84.5}}}, "ground_state": {"method": "r²SCAN", "program": "dft", "energy_above_hull_meV_per_atom": 19, "magnetic_order": "none"}, "run_times": {"this_property": ["The learned potential PET-OMat, first guess at the structure, which DFT may not use (10 atoms): 15 s on 4 vCPUs (AMD EPYC).", "The learned potential PET-OMat, screening and relaxations of candidate slabs, 3 runs (at most 112 atoms): from 28 s (1 face) to 4.5 min (14 faces) on 16 vCPUs, summing to 6.1 min.", "r²SCAN relaxation in a fixed cell (50 atoms, 36 k-points, cell with vacuum, 6 steps): 5 s on one H100 GPU.", "r²SCAN relaxation in a fixed cell, 2 runs (cell with vacuum): 17 s (20 atoms, 144 k-points, 5 steps) and 35 s (40 atoms, 48 k-points, 6 steps) on 16 vCPUs.", "r²SCAN single point, 5 runs: from 13 s (10 atoms, 2,268 k-points) to 37 s (50 atoms, 78 k-points, cell with vacuum) on 16 vCPUs (AMD EPYC), summing to 2.0 min.", "r²SCAN single point (10 atoms, 2,496 k-points): 70 s on 4 vCPUs (Intel Xeon 6975P-C).", "Together these used 2.5 vCPU-hours and 5 s of an H100.", "These runs were for 3 cuts of its faces together."]}}